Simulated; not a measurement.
{"material": "PdSn₂ with Al on 3 of 16 Sn sites", "family": "alloyed compounds of solder joints and wire bonds", "design": {"compound": "PdSn2", "pad_additive": "none", "pad_percent": 20, "solder_additive": "Al", "solder_percent": 20}, "formula": "Pd8Sn13Al3", "started_from": "a measured structure of the plain compound (Solid State Sciences 6, 147, 2004; Crystallography Open Database 1536200)", "space_group_of_that_start": "I4_1/acd", "method": "r²SCAN, at 0 K, with the cell and atoms relaxed and without spin–orbit coupling", "check_against_measurements": {"summary": "For plain compounds the change of volume passed its check against diffraction, where differences between two missed by 1.6 percentage points (root mean square, 106 crystals), or 2.1 for those of Fe and Co (19). So did an additive's effect on it in alloys without Fe or Co, missing by 0.8 in 10 series. The heat was compared with calorimetry on 52 crystals, and on 11 additions, whose effects it missed by 3.7 kJ for each mole of atoms, against a bar of 2.5, and the energy above rivals is unchecked.", "properties": {"change of volume": {"bar": "missed, with an error in an additive's effect of 1.01 percentage points in alloys with Fe or Co, the only ones that missed, against a bar of 1 and 1.7 for predicting no change", "least_change_taken_as_resolved": "2.2 percentage points"}, "heat of reaction": {"bar": "missed, with an error in a change of 11 kJ for each mole of atoms, against a bar of 8 and 27 for predicting no change", "least_change_taken_as_resolved": "11.1 kJ/mol of atoms"}}}, "warnings": "The compound is in the lowest of the ordered structures that were tried, which isn't always the one that is known, and it may form only when hot or under pressure. Most measured compounds of Cu, Ni, Fe and Co give out more heat than is calculated, so a positive heat needn't mean that one doesn't form. The rivals are the elements and a list of binary compounds, calculated in the same way, with no solid solutions or ternary compounds. Phonons aren't tested.", "volume_change_on_forming_from_the_solid_elements_percent": -5.46, "heat_of_formation_kJ_per_mole_of_atoms": -43.05, "energy_above_its_rivals_kJ_per_mole_of_atoms": 4.76, "rivals_lowest_mixture_by_shares_of_the_atoms": {"Sn": 0.125, "PdAl": 0.25, "PdSn2": 0.625}, "largest_move_of_an_atom_on_relaxing_angstrom": 0.23, "largest_strain_of_the_cells_shape_percent": 1.0, "passes_the_test_of_stability": true, "test_of_stability": "On relaxing, no atom moves by over 0.6 Å and the cell's shape strains by at most 12%. The crystal also lies at most 5 kJ for each mole of atoms above its rivals, or, if the compound without additives already lies above its own rivals, at most 5 kJ more than that.", "volume_cubic_angstrom_per_atom": 20.697, "density_g_per_cm3": 8.275, "structure_before_relaxing": {"cell_angstrom": [[6.4223, 0.0, 0.0], [0.0, 6.4223, 0.0], [-3.2112, -3.2112, 12.0477]], "symbols": ["Pd", "Pd", "Pd", "Pd", "Pd", "Pd", "Pd", "Pd", "Sn", "Sn", "Sn", "Sn", "Sn", "Sn", "Sn", "Sn", "Al", "Al", "Al", "Sn", "Sn", "Sn", "Sn", "Sn"], "fractional_positions": [[0.5583, 0.5583, 0.1166], [0.6917, 0.1917, 0.3834], [0.8083, 0.3083, 0.6166], [0.4417, 0.4417, 0.8834], [0.1917, 0.6917, 0.3834], [0.0583, 0.0583, 0.1166], [0.9417, 0.9417, 0.8834], [0.3083, 0.8083, 0.6166], [0.875, 0.3776, 0.25], [0.375, 0.3724, 0.25], [0.6276, 0.125, 0.75], [0.6224, 0.625, 0.75], [0.375, 0.8724, 0.25], [0.875, 0.8776, 0.25], [0.1224, 0.625, 0.75], [0.1276, 0.125, 0.75], [0.5922, 0.5922, 0.5], [0.6578, 0.1578, 0.0], [0.8422, 0.6578, 0.0], [0.4078, 0.0922, 0.5], [0.9078, 0.9078, 0.5], [0.3422, 0.8422, 0.0], [0.1578, 0.3422, 0.0], [0.0922, 0.4078, 0.5]]}, "structure_after_relaxing": {"cell_angstrom": [[6.3978, -0.008, -0.0005], [-0.008, 6.3843, 0.0014], [-3.1958, -3.1854, 12.1609]], "symbols": ["Pd", "Pd", "Pd", "Pd", "Pd", "Pd", "Pd", "Pd", "Sn", "Sn", "Sn", "Sn", "Sn", "Sn", "Sn", "Sn", "Al", "Al", "Al", "Sn", "Sn", "Sn", "Sn", "Sn"], "fractional_positions": [[0.56425, 0.55417, 0.11215], [0.69027, 0.19272, 0.38431], [0.80418, 0.30838, 0.61579], [0.45278, 0.44289, 0.88614], [0.19543, 0.68415, 0.38418], [0.05374, 0.05525, 0.11388], [0.93903, 0.94179, 0.8879], [0.31558, 0.79943, 0.61566], [0.87218, 0.36844, 0.24495], [0.37868, 0.37512, 0.25098], [0.62776, 0.12391, 0.75489], [0.63096, 0.62379, 0.75089], [0.37464, 0.87034, 0.24661], [0.87602, 0.86945, 0.24769], [0.12836, 0.62421, 0.75353], [0.12641, 0.12183, 0.75053], [0.57433, 0.5697, 0.50066], [0.68337, 0.18384, -9e-05], [0.82172, 0.68219, -0.00056], [0.40833, 0.08377, 0.50014], [0.88719, 0.88236, 0.49951], [0.36501, 0.87054, 3e-05], [0.14097, 0.36908, 0.00042], [0.08881, 0.40266, 0.49981]]}, "additives_sites": "One ordered arrangement, the lowest that the learned potential PET-MAD found on relaxing candidates. It also gave the starting volume.", "unused_percentage": "Where the design's additive is \"none\", nothing is added, and the percentage beside it has no effect.", "run_times": ["search of arrangements with the learned potential PET-MAD (24 atoms): 53 s on 16 vCPUs (AMD EPYC).", "r²SCAN relaxation of the cell (24 atoms): 403 s on 16 vCPUs (AMD EPYC).", "r²SCAN relaxation of the cell (24 atoms): 1,037 s on 60 vCPUs (Intel Xeon).", "r²SCAN bands in the DFT code (24 atoms): 149 s on 60 vCPUs (Intel Xeon)."]}